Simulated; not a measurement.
{"what": "Modifying a surface, as before an etch: NH₂ replaced by Cl, on a rearranged form of α-cristobalite SiO₂(101) with NH₂", "coverage": "6 exchanges in the cell, which is 3.7 per nm², or 3/2 for each (1×1) cell of the unreconstructed face", "series": "The coverage changes, through 1, 2, 4, 6 and 8 in the cell.", "method": "Plane-wave PAW DFT in our DFT code, with a smooth cutoff centred on 570 eV, a Γ-centred 2×2 mesh, a dipole correction, and Gaussian smearing of 0.02 eV, extrapolated to zero. Slabs and gases were relaxed in r²SCAN+rVV10. RPBE, rev-vdW-DF2 and HSE06 are single points on the r²SCAN+rVV10 structures and lattice, and of those only rev-vdW-DF2 has dispersion. The cell keeps the untreated lattice, so a modified layer can be strained. Energies have no zero-point, thermal or spin–orbit terms, and none is a barrier. Each slab's energy had a search for lower electronic states, spin-polarised ones included (a lighter one in HSE06). Each gas is the lowest of a few shapes, in each functional's own lowest spin, which needn't be the measured ground state.", "starting_surface": "H₂₄N₈O₅₆Si₃₂, over 163.2 Å². The slab was cut from the bulk crystal, with two sheets of tetrahedra. Its lowest layers are held at the bulk's places, and their cut bonds are capped with H. Its top was annealed with the learned potential PET-MAD-S 1.6, and r²SCAN+rVV10 then chose among several forms. Its top sheet keeps the crystal's tilts. In r²SCAN+rVV10 another pattern of tilts is lower, by 9 meV for each NH₂. All that, and any count in its name, describes the surface as it was first made. A further search with nothing added, on learned potentials and then in DFT, found a rearranged form, which is the start here. Its energy against the first, in eV a cell, is -0.12 in r²SCAN+rVV10, +0.04 in RPBE and -0.10 in rev-vdW-DF2. Back bonds broken: none. New ones: none. A real surface needn't have this form.", "search": "Basin hopping with short anneals, on the learned potentials PET-MAD-XS and PET-MAD-S (1.6), which have no spin, tried 7,440 structures, with the added atoms on the surface, in its bonds and beneath it. The lowest from a search that began on the surface as it was first made was a start and a candidate too. The lowest structures with other added elements were also tried here, first on a learned potential. The surface's own atoms could move, but none was added or lost beyond the exchange, which fixes only the net composition. A structure didn't count if a molecule had come off (but for a hydride that hydrogen bonds hold), if two like added atoms had bonded, if one lay among the held atoms, or if it stood over 6 Å above the starting top. DFT calculated 17 of them and relaxed 7, with PET-MAD-S choosing the optimiser's steps. The lowest in this cell needn't be the real surface's form, nor one that it can reach.", "known_errors": "This surface's values haven't been checked against measurements. On elemental metals, r²SCAN+rVV10 overbound 14 measured adatoms by a mean 12% of their bonds (0.41 eV), and RPBE erred by 5%. Against nine measured enthalpies of reactions among main-group gases, the bare electronic energies were off by a mean 2% (0.16 eV) in r²SCAN+rVV10, 8% in RPBE, 5% in rev-vdW-DF2 and 2% in HSE06. Against four of tungsten's fluorides, which also lack spin–orbit coupling, r²SCAN+rVV10 overbound by a mean 7% (0.9 eV). Removal energies haven't been checked against measurements, and aren't etch rates. They can jump by several eV between coverages, with how well the hole heals. Of about 1,600 whose remaining atoms another calculation also reached, a fifth were over 10% lower with the rest in its lowest known form. RPBE's removal energies can be far below the others'. In one test each on Si, TiN and HfO₂, relaxing the slabs in RPBE at its own volume raised them by 1, 5 and 19% (up to 0.65 eV), which closed under a fifth of that difference. A second search, twice as hard and from another seed, ended over 0.05 eV a cell above or below the first in 3 of 78 plain overlayers, and in 33 of 76 rebuilt layers. Those 33 differed by a median 3% of the mean reaction energy (0.04 eV), and four by over 10%. On the same structures and one k-point, VASP differed from our DFT code by a mean 0.7% in both 173 reaction energies (0.01 eV) and 100 removal energies (0.03 eV).", "lowest_structure_in_r²SCAN+rVV10": "The added atoms lie on the surface, and break none of its back bonds.", "reaction_energies_eV (negative is downhill)": [{"reaction": "NH₂(surface) + HCl(g) → Cl(surface) + NH₃(g)", "mean_from_the_starting_surface": {"r²SCAN+rVV10": -0.29, "RPBE": -0.33, "rev-vdW-DF2": -0.26, "HSE06": -0.28}, "methods_on_its_sign": "they agree", "mean_from_4_to_6_in_the_cell": {"r²SCAN+rVV10": -0.26, "RPBE": -0.28, "rev-vdW-DF2": -0.23, "HSE06": -0.24}}, {"reaction": "NH₂(surface) + 1/2 Cl₂(g) → Cl(surface) + 1/2 N₂(g) + H₂(g)", "mean_from_the_starting_surface": {"r²SCAN+rVV10": -0.25, "RPBE": -0.44, "rev-vdW-DF2": -0.28, "HSE06": -0.15}, "methods_on_its_sign": "they agree"}], "taking_off_an_atom": {"about": "The energy to take one atom of the surface into the gas, alone or with ligands from within 5 Å. PET-MAD-S ranked up to 12 unlike atoms that have enough within that reach, mostly with only their own and the nearest others, and DFT relaxed what the easiest of those left behind. That had no further search, so each value is an upper bound on its reaction's energy in this cell. A lone atom was taken from a modified site. Bonds and moves are net changes, since a like atom can drop into the hole. Only these products were tried.", "from_this_surface": [{"leaves_as": "SiCl₄(g)", "its_unpaired_electrons_in_r²SCAN+rVV10": 0, "energy_eV": {"r²SCAN+rVV10": 13.42, "RPBE": 11.29, "rev-vdW-DF2": 12.47, "HSE06": 12.89}, "methods_on_the_sign": "they agree", "bonds_cut": {"Si–O": 3, "Si–Cl": 3}, "net_bonds_gained_by_the_rest": {"Si–O": 1}, "its_ligands": "It had 1 of its 4 ligands, and took 3 from other atoms.", "atoms_tried": 1, "largest_move_of_the_rest_Å": 1.65}]}, "the_modified_layer": {"about": "All in r²SCAN+rVV10, as means over each group. For the surface's own atoms, two numbers are the values before and after the modification. Bonds are judged by distance. A back bond joins two of the starting surface's atoms, other than H and terminal groups, and counts as broken once it's 25% longer or another atom has gone into it. ICOHP (more negative for a stronger covalent bond, and not a bond energy) and the bond order ICOBI come from our DFT code's own, still provisional projection, and compare only between bonds of the same elements. Bader's charges are left out where their basins are in doubt. Löwdin's depend on the projection, and show only trends.", "added_atoms": [{"atoms": "6 Cl, bonded to 1 Si", "height_over_those_Å": 1.92, "Bader_charge_e": -0.79, "Löwdin_charge_e": -0.24, "Cl–Si": {"length_Å": 2.029, "ICOHP_eV": -8.15, "ICOBI": 0.9}}], "lowest_and_highest_added_atom_over_the_starting_top_Å": [-0.9, -0.43], "mean_distance_to_the_nearest_like_added_atom_Å": {"Cl": 3.9}, "the_surface's_atoms": [{"atoms": "6 Si, bonded to 1 Cl of the added atoms", "rise_Å": -0.04, "Bader_charge_e": [3.33, 3.3], "change_of_Löwdin_charge_e": -0.09, "back_bonds_an_atom": {"before": 3.0, "kept": 3.0}, "kept_back_bonds": {"to": "O", "length_Å": [1.622, 1.611], "ICOHP_eV": [-8.89, -8.89], "ICOBI": [0.747, 0.761]}}], "broken_back_bonds_in_the_cell": 0}, "levels_eV": {"about": "The edges are the highest filled and lowest empty levels on the mesh, from the vacuum over the top face. The whole slab's are often states of its untreated back, so the upper half's take only levels with a third or more of their weight above about the starting slab's middle, and can jump by 1 eV or more as a level crosses that share. They are a thin slab's, which may be surface states, and aren't the bulk's ionisation energy or electron affinity.", "edges": {"r²SCAN+rVV10": {"before": {"whole_slab": [-5.96, -0.47], "upper_half": [-5.96, -0.47]}, "after": {"whole_slab": [-6.92, -1.48], "upper_half": [-6.92, -1.48]}}, "HSE06": {"before": {"whole_slab": [-6.72, -0.58], "upper_half": [-6.72, -0.58]}, "after": {"whole_slab": [-7.7, -1.26], "upper_half": [-7.7, -1.26]}}}, "rise_of_the_vacuum_level_over_the_held_atoms'_potential": {"r²SCAN+rVV10": 1.72, "RPBE": 1.68, "rev-vdW-DF2": 1.67, "HSE06": 1.73}}, "other_structures": {"others_that_r²SCAN+rVV10_relaxed_to_within_0.01_to_0.2_eV_a_cell": 4, "some_with_other_sites_or_bonds (which needn't be the next lowest)": [{"r²SCAN+rVV10_energy_above_this_one_eV_a_cell": 1.21, "added_atoms": "6 Cl bonded to 1 Si. Broken bonds of the surface's own: 1."}]}, "structure": {"about": "Relaxed in r²SCAN+rVV10, in Cartesian Å, and without its 56 deepest atoms.", "cell": [[12.857, 0.0, 0.0], [-2.052, 12.692, 0.0], [0.0, 0.0, 29.0]], "added": ["Cl 4.95 11.61 10.70", "Cl 8.69 8.43 10.69", "Cl 4.99 7.92 10.26", "Cl 8.80 4.77 10.25", "Cl 1.27 11.14 10.24", "Cl 12.54 1.63 10.23"], "others": ["H 4.11 1.91 10.98", "H 0.38 5.04 10.98", "H 11.58 4.99 10.74", "H 2.48 1.72 10.71", "N 3.31 2.22 10.45", "N -0.40 5.39 10.44", "Si -0.18 5.92 8.87", "Si 3.52 2.75 8.87", "O 4.85 3.68 8.85", "O 1.14 6.85 8.85", "O 10.27 10.07 8.85", "O 8.57 0.56 8.84", "Si 5.21 12.30 8.82", "Si 8.96 9.13 8.82", "O 11.37 6.77 8.40", "O 2.21 3.59 8.40", "O 5.97 0.46 8.38", "O 7.68 9.99 8.37", "Si 5.05 7.32 8.33", "Si 1.33 10.51 8.31", "Si 8.78 4.16 8.31", "Si 12.52 1.00 8.29", "O 5.96 6.00 8.20", "O 2.24 9.18 8.20", "O 9.71 2.85 8.17", "O -1.47 12.38 8.17", "O 11.01 0.62 7.86", "O 7.28 3.78 7.86", "O -0.16 10.15 7.81", "Si 5.80 4.44 7.81", "O 3.57 6.97 7.81", "Si 2.09 7.62 7.80", "Si 9.55 1.29 7.79", "Si -1.63 10.81 7.79", "O 5.39 11.08 7.77", "O 9.13 7.92 7.76", "O 3.70 1.58 7.73", "O -0.02 4.77 7.72", "O 5.70 8.48 7.41", "O 1.96 11.66 7.38", "O 9.37 5.33 7.37", "Si 6.43 9.92 7.35", "Si 10.15 6.74 7.35", "O 0.23 2.16 7.34", "Si 4.73 0.42 7.34", "Si 1.01 3.59 7.33"]}, "run_times": ["r²SCAN+rVV10 relaxation of the starting surface in our DFT code, with other functionals' single points, 2 runs (120 atoms): 847 to 1,599 s each on 16 vCPUs (AMD EPYC 9755, Intel Xeon).", "r²SCAN+rVV10 relaxations of a gas in our DFT code, with other functionals' single points, 6 runs (2 to 5 atoms): 29 to 291 s each on 8 vCPUs (AMD EPYC).", "r²SCAN+rVV10 relaxations with the treatment undone, in our DFT code (120 atoms): 531 s on 16 vCPUs (AMD EPYC).", "HSE06 single points in our DFT code, from r²SCAN+rVV10's states, 2 runs (108 to 120 atoms): 45 to 67 s each on one H100.", "basin hopping on the learned potentials PET-MAD-XS and PET-MAD-S (1.6), 3 runs (108 atoms): 1,355 to 2,035 s each on 16 vCPUs (AMD EPYC).", "r²SCAN+rVV10 relaxations of a coverage's candidates in our DFT code, with other functionals' single points (108 atoms): 2,987 s on 16 vCPUs (Intel Xeon).", "relaxations with a learned potential, and not DFT, 2 runs (108 atoms): 1 s each on one shared H100.", "r²SCAN+rVV10 relaxations of the surfaces that products leave behind, in our DFT code, with other functionals' single points (103 atoms): 927 s on 16 vCPUs (Intel Xeon)."]}